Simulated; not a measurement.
{"formula": "HfVMo", "space_group": "Imma", "property": "electric field gradients and quadrupole couplings", "method": {"name": "r²SCAN", "program": "dft", "known_error": "In our tests on 74 crystals, 83 quadrupole couplings of various elements lay typically 10% from the measured ones, and within 25% four times in five, though small ones can be far off."}, "notes": ["The gradients are for atoms at rest. Vzz is the tensor's principal value of largest size. A coupling is the size of eQVzz/h, for the isotope's tabulated quadrupole moment Q (Stone, IAEA, INDC(NDS)-0833, 2021).", "Spin–orbit coupling is left out, which can move the gradients at and beside Hf. In our tests it moved some heavy elements' by next to nothing, and Bi's in Bi₂Se₃ by over half."], "caution": "Some of these results are doubtful; see the notes after them.", "structure": {"cell": {"a": 5.204, "b": 5.305, "c": 7.375}, "sites": [["Hf", "4e", 0, 0.25, 0.6252], ["V", "4a", 0, 0, 0], ["Mo", "4c", 0.25, 0.25, 0.25]], "relaxed_in": "r²SCAN", "starting_structure": "a calculated one, made by putting other elements into a structure from the Materials Project or the Crystallography Open Database and relaxing it with the learned potential PET-OMat"}, "values": {"sites": {"Hf": {"Vzz_1e21_V_per_m2": -0.86, "asymmetry": 0.03, "isotope": "177Hf", "quadrupole_coupling_size_MHz": 70.4, "highest_NQR_line_MHz": 15.1}, "V": {"Vzz_1e21_V_per_m2": -1.0, "asymmetry": 0.19, "Vzz_axis": "towards a neighbouring V", "isotope": "51V", "quadrupole_coupling_size_MHz": 1.26, "highest_NQR_line_MHz": 0.269}, "Mo": {"Vzz_1e21_V_per_m2": 7.23, "asymmetry": 0.38, "isotope": "95Mo", "quadrupole_coupling_size_MHz": 3.85, "highest_NQR_line_MHz": 1.12}}}, "ground_state": {"method": "r²SCAN", "program": "dft", "energy_above_hull_meV_per_atom": 0, "magnetic_order": "none"}, "notes_on_the_results": {"notes": ["By Löwdin's projections, V's d orbitals hold 3.91 electrons, and dxy + dx²−y² − (dxz + dyz)/2 − dz² is −0.11, with z along the axis of Vzz. These counts move charge from anions to cations, so they compare only between sites with like neighbours, and to about 0.03 electron. A positive imbalance makes Vzz more positive, but uneven p orbitals, which aren't counted, often outweigh it.", "At Hf and Mo, a coarser mesh of k-points may change the gradient by up to a quarter, or by 0.04 × 10²¹ V/m² where it is small."]}, "run_times": {"this_property": ["r²SCAN single point with electric field gradients (6 atoms, 16×16×16 k-mesh): 19 s on 16 vCPUs (AMD EPYC).", "r²SCAN single point with electric field gradients (6 atoms, 12×12×12 k-mesh): 35 s on 4 vCPUs (AMD EPYC).", "r²SCAN single point (6 atoms, 10×10×10 k-mesh): 31 s on 4 vCPUs (AMD EPYC).", "Together these used 9.5 vCPU-minutes."]}}